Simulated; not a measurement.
{"formula": "Co2Ge3Se3", "space_group": "R-3", "property": "band gap", "method": {"name": "HSE06, without phonons or spin–orbit coupling, but for the values that name the coupling", "program": "dft", "known_error": "In our tests on eight compounds of Cr, Fe, Co or Ni without moments, HSE06's gap was always wider than the measured one, by 0.5 to 2.3 eV, about as much as it lay above plain r²SCAN's."}, "notes": ["If this gap lies between the filled and the empty d levels of Co, HSE06 may overstate it, since in pyrite it sets such levels over 1 eV farther apart than GW does (Zhang and Jiang, 2021, Front. Chem. 9, 747972).", "Coordinates of k are in the reciprocal axes of the conventional cell."], "structure": {"cell": {"a": 11.719, "c": 14.382}, "sites": [["Co", "6c", 0, 0, 0.2499], ["Co", "18f", 0.0009, 0.5001, 0.2517], ["Ge", "18f", 0.0039, 0.167, 0.8396], ["Ge", "18f", 0.0575, 0.7864, 0.4433], ["Se", "18f", 0.0186, 0.1803, 0.3344], ["Se", "18f", 0.0541, 0.601, 0.6006]], "relaxed_in": "r²SCAN", "starting_structure": "a measured one from the Crystallography Open Database"}, "values": {"band_gap_eV": 1.15, "gap_type": "indirect", "valence_top_at": "Γ", "conduction_bottom_at": "zone-boundary point k = (0, 0, 1.5)", "least_direct_gap_eV": 1.28, "least_direct_gap_at": "Γ", "band_gap_with_spin_orbit_eV": 1.14}, "ground_state": {"method": "r²SCAN", "program": "dft", "energy_above_hull_meV_per_atom": 0, "band_gap_eV": 0.74, "magnetic_order": "none"}, "notes_on_the_results": {"notes": ["The gap with spin–orbit coupling is HSE06's, less the 0.01 eV that the coupling takes from the gap in r²SCAN on this structure.", "The remaining notes are on the crystal's structure and ground state.", "An atom of Co has a shortest bond of 2.35 Å, against 2.10 in the starting structure.", "The crystal's relaxation began in space group R3 with 32 atoms in the primitive cell, and ended within 0.03 Å of the higher symmetry of space group R-3."]}, "run_times": {"this_property": ["HSE06 single point with band energies (32 atoms, 32 k-points, bands at 1 k-point): 96 s on 32 vCPUs (AMD EPYC).", "HSE06 single point (32 atoms, 32 k-points): 4.0 min on 32 vCPUs (AMD EPYC).", "r²SCAN+SOC single point with band energies (32 atoms, 32 k-points, with a search for the band edges over many further k-points): 1.7 min on 16 vCPUs (AMD EPYC).", "Together these used 3.4 vCPU-hours.", "Of these, the runs added for a study of the band edges with spin–orbit coupling (methods run: r²SCAN+SOC) used 27 vCPU-minutes.", "A calculation may also rest on runs that weren't added for it."]}}